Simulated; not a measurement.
{"formula": "ScMg2Zr", "space_group": "P4/mmm", "property": "plasma frequency and Fermi velocity", "method": {"name": "r²SCAN", "program": "The DFT code and BoltzTraP2 26.3.1", "known_error": "In our tests on 28 metals, its plasma frequencies missed the measured ones by 13% in the median and were mostly too high, most of all in the magnets Fe and FeSn, at 1.7 and 2.6 times the measured."}, "notes": ["BoltzTraP2 interpolated the bands from 216 irreducible k-points. The sums over the Fermi surface are at 300 K, without spin–orbit coupling. The plasma frequency is Drude's, unscreened. All electrons are taken to have one mean free path λ, which isn't calculated. Correlations that make electrons heavier are left out.", "These are the figures of the magnetic order that is given, and can change much with that order."], "caution": "The crystal's structure or ground state is in some doubt; see the notes after the results.", "structure": {"cell": {"a": 3.483, "c": 7.422}, "sites": [["Sc", "1a", 0, 0, 0], ["Mg", "2h", 0.5, 0.5, 0.2505], ["Zr", "1b", 0, 0, 0.5]], "relaxed_in": "r²SCAN", "starting_structure": "a calculated one from the Alexandria database"}, "values": {"plasma_frequency_eV": 3.23, "rms_fermi_velocity_1e5_m_per_s": 3.24, "resistivity_times_mean_free_path_1e-16_ohm_m2": 16.9, "spin_polarisation_of_current_percent": -7}, "ground_state": {"method": "r²SCAN", "program": "dft", "energy_above_hull_meV_per_atom": 84, "magnetic_order": "ferromagnetic", "kind_of_order_is_decided_in_this_method": false}, "notes_on_the_results": {"notes": ["The resistivity times λ is 17.3 × 10⁻¹⁶ Ω m² in the ab plane and 16.2 along c, with a harmonic mean of 16.9.", "The mean plasma frequency is 2.20 eV for the majority spin and 2.36 eV for the minority spin, which add in squares. In these sums the two spins have 0.32 and 0.53 states per eV and atom, with root-mean-square velocities of 3.60 and 3.00 × 10⁵ m/s. With one relaxation time, the current's spin polarisation is 7%, in favour of the minority spin.", "The remaining notes are on the crystal's structure and ground state.", "The crystal lies 84 meV per atom above another structure of this formula, one from Alexandria in space group P4mm.", "The magnetic order is undecided, since the lowest states are too close to rank with confidence. DFT often gives a metal weak moments that the real one lacks, so this one's may not be real."]}, "run_times": {"this_property": ["r²SCAN single point with band energies, 3 runs (4 atoms, 2,352 k-points, spin-polarised): from 17 s (bands at 216 k-points) to 25 s (bands at 320 k-points) on 16 vCPUs (Intel Xeon), summing to 66 s.", "BoltzTraP2, band interpolation and Boltzmann transport, 2 runs (4 atoms, 8 bands): 4 s (92 irreducible k-points) and 4 s (216 irreducible k-points) on 4 vCPUs (AMD EPYC).", "Together these used 18 vCPU-minutes."]}}